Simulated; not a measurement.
{"formula": "Cs3Al2Sb3", "space_group": "P2_1/m", "property": "point defect", "of": {"defect": "Cr on Al's site"}, "method": {"name": "r²SCAN+rVV10 supercell at one k-point, searched from several starting structures in PBEsol, corrected for its size, and set against HSE06's band edges", "program": "VASP 6.6.1, with our DFT code for the band edges and the permittivity, and pydefect 0.10.1 for the correction", "known_error": "Twenty-nine levels of Ti to Cu, nearly all in tetrahedral semiconductors, were 0.2 eV from measured ones on average, but both in gaps of over 3.5 eV were 0.8 too high; formation energies were 0.5 eV off for Schottky and Frenkel pairs, nearly all in halides, and a like calculation of neutral oxygen vacancies was 0.8 eV off."}, "notes": ["Charges from +3 to −3 were calculated, in a supercell of 48 atoms whose images lie 10.7 Å apart. There, at one mean-value k-point, away from Γ, VASP relaxed 39 defect structures with PBEsol, and then, with r²SCAN+rVV10, the best at each charge that the defect held. A relaxation stops, often at its first step in the second functional, once it is predicted to gain under 4 meV more in the first or 8 meV in the second, and that gain is counted. One that runs out of steps may have up to 50 meV left. The size correction (after Kumagai and Oba) uses a static permittivity of 9.7 to 15.3 by axis.", "Only the nearest neighbours are listed, so longer bonds may be left out.", "The remaining notes are on the crystal's structure and ground state.", "Without spin–orbit coupling, a narrow gap in r²SCAN+rVV10 of a compound of Sb, Te, Hg or Tl can be too wide as well as too narrow."], "caution": "Some of these results are doubtful; see the notes after them.", "values": {"host_band_gap_eV": 1.26, "stable_charges": [1, 0, -1], "further_charges_may_be_stable": true, "transition_levels": [{"charges": "+1/0", "above_valence_band_eV": 0.43, "below_conduction_band_eV": 0.83}, {"charges": "0/-1", "above_valence_band_eV": 0.73, "below_conduction_band_eV": 0.53}], "formation_energy_with_fermi_level_at_valence_band_top_eV": {"+1": 0.21, "0": 0.64, "-1": 1.37, "-2": 2.64}, "formation_energy_with_fermi_level_in_mid_gap_eV": 0.64, "growth_for_these_energies": {"favours_the_defect": "most", "chemical_potentials_from_elements_at_0_K_eV": {"Cr": -0.03, "Al": -0.44}, "in_equilibrium_with": ["solid Cr₄Al from Alexandria", "solid CsSb from the Materials Project"]}, "unpaired_electrons": {"+1": 2, "0": 3, "-1": 4}, "capture_of_a_carrier": {"charge_before": -1, "captures": "hole", "zero_phonon_line_eV": 0.73, "relaxation_energy_eV": 0.21, "mean_phonon_energy_meV": 20, "huang_rhys_factor": 10.7, "classical_barrier_to_nonradiative_capture_eV": 0.33, "emission_peak_if_radiative_eV": 0.52, "emission_width_at_300_K_eV": 0.25}}, "structure": {"cell": {"a": 8.562, "b": 6.374, "c": 11.609, "beta": 109.52}, "sites": [["Cs", "2e", 0.0352, 0.25, 0.1455], ["Cs", "2e", 0.3499, 0.25, 0.9416], ["Cs", "2e", 0.9632, 0.25, 0.5973], ["Al", "4f", 0.4886, 0.4992, 0.3476], ["Sb", "2e", 0.3171, 0.25, 0.4629], ["Sb", "2e", 0.6812, 0.25, 0.2682], ["Sb", "2e", 0.718, 0.25, 0.8219]], "relaxed_in": "r²SCAN+rVV10", "starting_structure": "a guess, made by putting other elements into another crystal's structure, and relaxing or resizing it with learned potentials"}, "ground_state": {"method": "r²SCAN+rVV10", "program": "our DFT code", "energy_above_hull_meV_per_atom": 0, "magnetic_order": "none"}, "notes_on_the_results": {"notes": ["Aligned by the mean electrostatic potential, HSE06's valence-band top lies 0.21 eV below r²SCAN+rVV10's, and its conduction-band bottom 0.07 eV above r²SCAN+rVV10's, whose gap is 0.98 eV with the supercell's settings. These values leave out spin–orbit coupling, which narrows the ground state's gap by 0.02 eV. Unless it is said below, a deep level stays put while those edges move, so its depth changes by that edge's shift.", "At a charge of +1, with two unpaired electrons and 80% of the atoms' spin on one Cr, it has 4 Sb at 2.60 to 2.71 Å and 2 Al at 3.13 Å, where Al had 4 Sb at 2.67 to 2.79 Å and 2 Al at 3.19 Å. At a charge of 0, with three unpaired electrons and 86% of the atoms' spin on one Cr, it has 4 Sb at 2.65 to 2.81 Å and 2 Al at 3.08 to 3.11 Å, where Al had 4 Sb at 2.67 to 2.79 Å and 2 Al at 3.19 Å. At a charge of −1, with four unpaired electrons and 93% of the atoms' spin on one Cr, it has 4 Sb at 2.74 to 2.85 Å and 3 Al at 3.04 to 3.32 Å, where Al had 4 Sb at 2.67 to 2.79 Å and 3 Al at 3.18 to 3.48 Å.", "At a charge of −1 the defect can capture a hole from the valence-band top, which frees 0.73 eV. The atoms then move, by 3.3 amu^½ Å in mass-weighted distance, and give 0.21 eV to phonons, so the emission peaks at 0.52 eV. Of that relaxation, 0.08 eV is the correction for the cell's size, mostly for the ions' polarisation beyond it. The motion and its forces are only those within the cell. By the forces that set off that motion, the phonons' mean energy is 20 meV, and so the Huang–Rhys factor is 11. That makes the band 0.15 eV wide at half its height in the cold, and 0.25 eV at 300 K. The two states' parabolas cross 0.33 eV up, which is the classical barrier to capture without light. Any error in HSE06's gap passes into these energies. Stiff modes rule the phonons' mean energy, so the Huang–Rhys factor is a lower bound. This isn't the light of a transition within Cr's own d or f shells, which wasn't calculated. In our tests in GaN, this method's emission peaks were 0.15 to 0.9 eV too low.", "Where Cr has a partly filled d or f shell, its levels are less sure, since r²SCAN misplaces such a shell. At a charge of +3 a state with two unpaired electrons lay lowest in PBEsol, but had some of its charge in a band. So the one that was kept, with no unpaired electrons, may be an excited state, and that charge more stable than it seems.", "With the Fermi level at the valence-band top, the formation energy is 1.60 eV at a charge of +3. By these runs that charge is never stable, and in a larger cell the defect may not keep it."]}, "run_times": {"this_property": ["Our DFT code, r²SCAN single point (16 atoms, 18 k-points): 5 s on 4 vCPUs (AMD EPYC).", "Our DFT code, r²SCAN single point (16 atoms, 72 k-points): 6 s on 16 vCPUs (AMD EPYC).", "Our DFT code, r²SCAN single point with band energies, 2 runs (16 atoms, 18 k-points): 6 s (bands at 27 k-points) and 8 s (bands at 56 k-points) on 16 vCPUs (AMD EPYC).", "Our DFT code, r²SCAN single point with band energies (16 atoms, 36 k-points, bands at 4 k-points): 10 s on 4 vCPUs (AMD EPYC).", "Our DFT code, HSE06 single point with band energies (16 atoms, 24 k-points, bands at 4 k-points): 1.8 min on 32 vCPUs (AMD EPYC).", "Our DFT code, r²SCAN DFPT Γ-point phonons, permittivity and Born charges with their ground state (16 atoms, 36 k-points, further k-points of its own for the field's response): 71 s on 16 vCPUs (AMD EPYC).", "pydefect, finite-size charge corrections, 44 runs: 1 to 4 s each on 4 vCPUs (AMD EPYC), summing to 98 s.", "Its runs, timed or not, include those on the perfect crystal, and any on an element, but not those behind its hull of competing phases."]}}